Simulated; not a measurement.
{"formula": "Ca2BN2H", "space_group": "Pnma", "property": "band gap", "method": {"name": "HSE06, without phonons or spin–orbit coupling, but for the values that name the coupling", "program": "dft"}, "notes": ["Coordinates of k are in the reciprocal axes of the conventional cell."], "values": {"band_gap_eV": 4.23, "gap_type": "indirect", "valence_top_at": "Γ", "conduction_bottom_at": "zone-boundary point k = (0, 0.5, 0.5)", "least_direct_gap_eV": 4.46, "least_direct_gap_at": "Γ", "band_gap_with_spin_orbit_eV": 4.23}, "structure": {"cell": {"a": 9.158, "b": 3.654, "c": 9.953}, "sites": [["Ca", "4c", 0.0264, 0.25, 0.1557], ["Ca", "4c", 0.1768, 0.25, 0.5241], ["B", "4c", 0.2344, 0.25, 0.8236], ["N", "4c", 0.1525, 0.25, 0.9359], ["N", "4c", 0.321, 0.25, 0.7171], ["H", "4c", 0.4592, 0.25, 0.104]], "relaxed_in": "r²SCAN", "starting_structure": "a measured one from the Crystallography Open Database"}, "ground_state": {"method": "r²SCAN", "program": "dft", "energy_above_hull_meV_per_atom": 0, "band_gap_eV": 3.42, "magnetic_order": "none"}, "notes_on_the_results": {"notes": ["Spin–orbit coupling doesn't change the gap in r²SCAN on this structure, and so is taken not to change HSE06's."], "on_the_method": {"known_error": "In our tests on crystals other than halides to which it gave 4 to 6 eV, HSE06 missed 14 measured band gaps by 0.4 eV on average, nearly always too narrow, and 28 edges of absorption by as much, either way."}}, "run_times": {"this_property": ["HSE06 single point with band energies (24 atoms, 20 k-points, bands at 6 k-points): 20 s on 16 vCPUs (AMD EPYC).", "r²SCAN+SOC single point with band energies (24 atoms, 32 k-points, with a search for the band edges over many further k-points): 23 s on 16 vCPUs (AMD EPYC).", "Together these used 11 vCPU-minutes.", "Of these, the runs added for a study of the band edges with spin–orbit coupling (methods run: r²SCAN+SOC) used 6.1 vCPU-minutes.", "A calculation may also rest on runs that weren't added for it."]}}